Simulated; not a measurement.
{"formula": "Li3Gd(BO3)2", "space_group": "P2_1/c", "property": "band gap and magnetic moments under pressure", "method": {"name": "r²SCAN, from cells of slightly less and more volume with the shape and atoms relaxed, at 0 K", "program": "dft", "known_error": "In our tests of r²SCAN on nine mostly stiff crystals without moments, the gap's dE/d ln V was on average 1.0 eV from the measured one and its dE/dP 7 meV per GPa, though a soft crystal's error per GPa can be many times that, and those tests say nothing of a magnet's slopes."}, "notes": ["The remaining notes are on the crystal's structure and ground state.", "The gap in r²SCAN is typically 20 to 30% too narrow, by our tests.", "r²SCAN can choose the wrong magnetic order, or give one to a crystal that really has none."], "caution": "The crystal's structure or ground state is in some doubt; see the notes after the results.", "values": {"gap_slope_with_pressure_meV_per_GPa": 46.8, "gap_slope_with_log_volume_eV": -3.96, "least_direct_gap_slope_with_log_volume_eV": -3.96, "log_moment_slope_with_log_volume": 0.01, "hydrostatic_bulk_modulus_GPa": 84.6}, "structure": {"cell": {"a": 8.732, "b": 6.393, "c": 10.071, "beta": 117.01}, "sites": [["Li", "4e", 0.1054, 0.2437, 0.478], ["Li", "4e", 0.2041, 0.5613, 0.1662], ["Li", "4e", 0.3366, 0.7209, 0.5419], ["Gd", "4e", 0.3175, 0.0265, 0.2995], ["B", "4e", 0.0409, 0.6632, 0.8235], ["B", "4e", 0.4482, 0.1702, 0.1066], ["O", "4e", 0.0888, 0.7108, 0.7132], ["O", "4e", 0.1176, 0.2097, 0.6871], ["O", "4e", 0.1643, 0.5598, 0.9484], ["O", "4e", 0.2968, 0.0636, 0.0595], ["O", "4e", 0.4401, 0.6788, 0.2424], ["O", "4e", 0.4905, 0.2163, 0.5125]], "relaxed_in": "r²SCAN", "starting_structure": "a measured one from the Crystallography Open Database"}, "ground_state": {"method": "r²SCAN", "program": "dft", "energy_above_hull_meV_per_atom": 0, "band_gap_eV": 4.86, "magnetic_order": "antiferromagnetic", "kind_of_order_is_decided_in_this_method": false}, "notes_on_the_results": {"notes": ["With 2% less and more volume (steps of 0.02 in ln V), and the shape and atoms relaxed, in the same magnetic order, the pressure changes by +1.76 and −1.63 GPa, which is a bulk modulus of 84.6 GPa. Each 1% of volume changes a by 0.18%, b by 0.48% and c by 0.28%, and the angles too.", "The r²SCAN gap changes by +78 meV when squeezed and by −80 meV when stretched, so dE/d ln V is −3.96 eV and dE/dP is 46.8 meV per GPa.", "The gap stays direct, so the least direct gap has nearly the same slope.", "The integral of the spin density's size, which is 0.59 μB per atom, changes by −0.02% when squeezed and by +0.02% when stretched, so d ln m/d ln V is 0.01.", "The remaining notes are on the crystal's structure and ground state.", "The magnetic order is undecided, since the lowest states are too close to rank with confidence."]}, "run_times": {"this_property": ["r²SCAN relaxation in a fixed cell, 7 runs (48 atoms, 84 k-points, spin-polarised): from 1.9 min (4 steps) to 11 min (5 steps) on 16 vCPUs, summing to 28 min.", "r²SCAN single point with band energies, 3 runs (48 atoms, 84 k-points, spin-polarised): from 66 s to 89 s (both of those: bands at 37 k-points) on 16 vCPUs (AMD EPYC), summing to 4.0 min.", "Together these used 8.7 vCPU-hours."]}}